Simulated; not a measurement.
{"material": "amorphous SiO₂/largely crystalline HfO₂ with an oxide layer of 50% Ge and 50% Nb", "family": "dipole layers between amorphous silica and largely crystalline hafnia", "design": {"dopant": "Nb", "codopant": "Ge", "share": 50}, "added_cations_1e14_per_cm2": {"Ge": 3.63, "Nb": 3.63}, "method": "Learned potentials made this structure. NEP89 quenched the two films, and PET-MAD relaxed them, and then, with every mass set to 25 u, melted the middle of the stack at 5000 K, held it at 3200 K for 4.5 ps, cooled it to 1400 K in 9 ps and then to 100 K, and relaxed it. r²SCAN at 500 eV (PAW, Γ point, dipole correction) then relaxed it for up to 12 steps, towards 0.12 eV/Å. Atoms tagged 0 stayed where the potentials put them, and those tagged 2 moved as one body. The undoped stacks' and crystalline oxides' values were calculated beforehand in the DFT code, with the same PAW files. A threshold shift is the vacuum step of a blank, which is the same stack with a layer of HfO₂, less this stack's.", "check_against_measurements": "This method missed its check: for six elements, differences between mean shifts were 0.32 V off, where 0.25 was allowed and predicting no change gives 0.44. That supports a large change's direction, and not its size. The other quantities are unchecked. No measured shift was compared for Ge. No measured shift was compared for Nb.", "limits": "There is no silicon channel, gate metal or fixed charge, and the layer was put at the interface by hand. The potentials have no explicit long-range electrostatics. PET-MAD's energies favour large dipoles more than r²SCAN's do, so it probably exaggerates differences between layers. The slab's free faces can set its gap. The melt's height is fixed by an assumed volume for each oxide, which the added thickness mostly repeats.", "note": "This is one small glass. Its step scatters from glass to glass by 0.6 to 1.2 V, depending on the layer, so only the mean of many is a prediction. A state's shares are as the DFT code divides it among the atoms, and another division would give other shares.", "zero_of_the_shifts": "The blank only adds HfO₂ to HfO₂, which should shift nothing, yet its vacuum step lies 0.26 ± 0.05 V from that of the stack with no layer, for an unknown cause. So the zero of these shifts is unsure by about that much, and those from the blank were mostly more negative than the measured ones. This layer's mean shift is negative from the blank and positive from the stack with no layer, so the calculation doesn't show which way it moves a threshold.", "threshold_shift_of_all_cells_V": {"mean": -0.135, "standard_error": 0.064, "cells": 125, "mean_from_the_stack_with_no_layer": 0.124}, "r2SCAN": {"vacuum_step_hafnia_less_silica_eV": -2.305, "slab_gap_eV": 3.227, "highest_filled_state_shares": {"O": 0.96, "Si": 0.01, "Hf": 0.01, "Ge": 0.01, "Nb": 0.01}, "lowest_empty_state_shares": {"O": 0.33, "Si": 0.0, "Hf": 0.02, "Ge": 0.02, "Nb": 0.62}, "threshold_shift_V": 0.409, "largest_force_left_eV_per_angstrom": 0.101, "dopants": {"Ge": {"effective_coordination_number": 4.37, "oxygen_bond_angstrom": 1.788, "share_of_its_oxygens_on_Si": 0.18, "share_of_its_oxygens_on_Hf": 0.65}, "Nb": {"effective_coordination_number": 4.41, "oxygen_bond_angstrom": 1.906, "share_of_its_oxygens_on_Si": 0.16, "share_of_its_oxygens_on_Hf": 0.63}}, "Si_O_Si_bridges": 44, "oxygens_on_one_Si": 8, "O_O_bonds": 0}, "structure_from_the_learned_potentials": {"cell_angstrom": [10.5, 10.5, 30.0], "elements": "O O O O Si Si O Si Si Si Si O O Si O O O O Si O O O Si O O O Si Si O Si Si Si Si O O O O Si O O O Si O Si O O O O Si O O O O O O Si Si O Si O O O O O Si O O O O Si O O Hf O O O O O O O O O O O O O O Hf O Hf O Hf O O Hf O O O O O Hf Hf O Hf O O O O O Hf O Hf Hf Hf O Hf O Hf O Hf O O O O O O Hf Hf Hf O Hf O O O Hf Hf Hf O O O O Hf Hf O O O O O Ge O O Nb O Ge O O O Nb O Nb O O Ge O Nb O O O Ge O", "tags": "11100110101111110100100100100100010101110111101110000011010011101010010111211112112221122211221212112121222222211222121212121112221211212112111211111111111111111111111111", "positions_angstrom": [[1.396, 5.165, 11.488], [9.764, 7.633, 11.719], [1.406, 4.298, 14.018], [1.158, 9.436, 7.542], [10.282, 9.322, 8.349], [6.809, 6.019, 12.891], [2.702, 0.388, 12.847], [3.871, 9.848, 6.857], [0.982, 3.993, 12.518], [7.702, 5.45, 6.808], [3.642, 0.314, 9.725], [3.823, 7.023, 10.819], [0.812, 6.943, 9.732], [9.091, 8.195, 13.075], [4.164, 8.637, 12.955], [9.891, 3.794, 12.43], [6.388, 6.367, 6.609], [0.131, 0.644, 11.978], [8.786, 3.986, 9.201], [4.925, 8.612, 6.687], [10.266, 4.493, 9.533], [4.45, 1.598, 9.178], [5.206, 7.167, 7.37], [8.186, 1.841, 12.473], [5.641, 7.363, 8.935], [8.546, 9.056, 5.769], [3.175, 7.535, 12.207], [4.771, 2.083, 7.665], [7.656, 3.997, 6.074], [1.051, 5.374, 9.922], [1.164, 9.407, 5.931], [3.706, 4.853, 8.265], [9.131, 0.048, 6.172], [4.812, 4.977, 9.481], [3.899, 6.18, 7.329], [8.034, 3.522, 10.524], [9.299, 10.493, 7.801], [8.364, 3.426, 12.102], [5.26, 0.454, 13.575], [5.075, 8.152, 16.162], [9.624, 7.906, 7.888], [9.275, 0.682, 12.863], [1.813, 8.326, 11.754], [5.716, 1.106, 15.0], [4.489, 10.288, 11.013], [0.422, 7.996, 5.522], [2.179, 0.744, 10.291], [6.274, 6.357, 11.384], [5.186, 6.415, 10.185], [3.931, 3.467, 7.433], [6.352, 2.299, 7.533], [4.395, 0.877, 6.622], [0.125, 0.099, 5.465], [2.744, 9.601, 5.672], [7.012, 8.815, 18.082], [1.676, 1.094, 11.796], [9.46, 7.758, 6.252], [8.565, 9.727, 12.827], [7.792, 2.586, 6.879], [8.871, 6.288, 6.032], [7.414, 4.511, 12.809], [4.848, 5.099, 16.412], [7.888, 7.156, 13.364], [8.246, 1.367, 5.889], [4.181, 10.23, 12.62], [8.867, 2.793, 8.09], [1.765, 2.679, 12.017], [2.251, 5.004, 8.964], [7.91, 5.144, 8.414], [0.51, 8.085, 10.816], [3.472, 9.816, 8.444], [0.048, 9.364, 9.93], [1.739, 4.159, 20.177], [4.918, 0.335, 16.201], [1.385, 9.454, 24.532], [2.62, 5.682, 16.123], [5.265, 0.775, 18.768], [7.016, 4.145, 19.759], [5.666, 6.412, 20.563], [6.628, 5.955, 24.535], [3.007, 9.639, 20.773], [6.741, 3.044, 17.419], [1.7, 7.703, 22.715], [9.443, 9.458, 24.482], [9.439, 5.962, 24.49], [8.202, 3.479, 15.147], [0.089, 2.712, 19.898], [5.48, 0.706, 24.104], [4.23, 4.213, 22.522], [8.072, 5.959, 23.013], [5.341, 8.85, 19.872], [3.83, 7.536, 20.197], [4.23, 0.706, 22.517], [6.956, 4.208, 22.719], [9.095, 6.531, 17.12], [6.954, 0.707, 22.719], [3.137, 5.613, 20.889], [4.186, 5.966, 24.48], [8.354, 6.248, 20.888], [9.162, 8.765, 16.482], [5.484, 4.207, 24.107], [3.921, 0.945, 20.263], [6.954, 7.707, 22.722], [5.17, 4.453, 20.6], [1.703, 0.706, 22.715], [9.482, 0.707, 22.529], [9.442, 2.457, 24.484], [6.629, 9.457, 24.535], [1.7, 4.209, 22.71], [2.818, 9.455, 22.999], [4.187, 9.458, 24.472], [9.658, 0.808, 20.366], [1.597, 9.405, 19.026], [0.237, 0.705, 24.11], [9.481, 4.209, 22.53], [5.48, 7.706, 24.108], [8.142, 0.544, 18.916], [0.238, 4.206, 24.111], [1.304, 0.233, 16.078], [0.235, 7.704, 24.113], [9.328, 5.125, 18.452], [1.384, 5.952, 24.533], [8.096, 9.35, 20.957], [1.385, 2.459, 24.526], [3.984, 6.731, 18.402], [2.793, 2.526, 20.9], [6.75, 2.095, 19.236], [2.82, 5.957, 23.002], [8.07, 9.457, 23.011], [4.187, 2.458, 24.471], [9.015, 4.336, 20.214], [6.628, 2.457, 24.531], [10.38, 10.458, 18.407], [1.372, 3.119, 16.424], [8.072, 2.457, 23.01], [10.288, 7.463, 20.641], [2.819, 2.458, 22.997], [5.433, 2.328, 20.747], [8.25, 2.286, 20.831], [9.482, 7.704, 22.529], [1.683, 7.585, 19.882], [4.101, 6.728, 15.046], [7.063, 7.898, 20.076], [4.229, 7.705, 22.519], [2.48, 8.249, 15.158], [3.434, 9.272, 18.16], [9.1, 7.896, 18.964], [5.547, 2.714, 14.984], [8.716, 9.528, 17.993], [7.284, 0.755, 15.386], [0.305, 5.471, 20.69], [5.128, 9.438, 17.481], [10.268, 8.283, 14.199], [1.223, 4.732, 15.667], [5.711, 5.945, 14.071], [9.799, 1.088, 14.356], [3.094, 6.417, 13.339], [0.9, 1.541, 17.305], [9.536, 1.844, 16.964], [0.886, 8.839, 15.678], [10.392, 5.8, 15.865], [7.456, 5.78, 16.437], [8.657, 1.844, 15.443], [0.984, 8.21, 17.413], [6.527, 4.134, 15.997], [4.319, 3.988, 18.892], [0.244, 9.556, 20.664], [1.943, 4.701, 18.348], [3.574, 5.176, 17.748], [2.161, 1.038, 18.729]]}, "structure_after_r2SCAN": {"cell_angstrom": [10.5, 10.5, 30.0], "elements": "O O O O Si Si O Si Si Si Si O O Si O O O O Si O O O Si O O O Si Si O Si Si Si Si O O O O Si O O O Si O Si O O O O Si O O O O O O Si Si O Si O O O O O Si O O O O Si O O Hf O O O O O O O O O O O O O O Hf O Hf O Hf O O Hf O O O O O Hf Hf O Hf O O O O O Hf O Hf Hf Hf O Hf O Hf O Hf O O O O O O Hf Hf Hf O Hf O O O Hf Hf Hf O O O O Hf Hf O O O O O Ge O O Nb O Ge O O O Nb O Nb O O Ge O Nb O O O Ge O", "tags": "11100110101111110100100100100100010101110111101110000011010011101010010111211112112221122211221212112121222222211222121212121112221211212112111211111111111111111111111111", "positions_angstrom": [[1.332, 5.148, 11.491], [9.626, 7.602, 11.699], [1.337, 4.203, 13.977], [1.158, 9.436, 7.542], [10.282, 9.322, 8.349], [6.661, 5.932, 12.942], [2.586, 0.389, 12.825], [3.871, 9.848, 6.857], [0.888, 3.948, 12.469], [7.702, 5.45, 6.808], [3.615, 0.322, 9.717], [3.74, 7.079, 10.778], [0.747, 6.915, 9.739], [8.916, 8.134, 13.047], [4.013, 8.64, 12.962], [9.793, 3.77, 12.451], [6.388, 6.367, 6.609], [0.035, 0.599, 11.998], [8.786, 3.986, 9.201], [4.925, 8.612, 6.687], [10.274, 4.448, 9.53], [4.45, 1.598, 9.178], [5.206, 7.167, 7.37], [8.09, 1.805, 12.431], [5.641, 7.363, 8.935], [8.546, 9.056, 5.769], [3.089, 7.506, 12.202], [4.771, 2.083, 7.665], [7.656, 3.997, 6.074], [1.038, 5.356, 9.912], [1.164, 9.407, 5.931], [3.706, 4.853, 8.265], [9.131, 0.048, 6.172], [4.784, 4.99, 9.496], [3.899, 6.18, 7.329], [8.002, 3.528, 10.505], [9.299, 10.493, 7.801], [8.276, 3.393, 12.084], [5.112, 0.425, 13.611], [4.707, 7.982, 16.249], [9.624, 7.906, 7.888], [9.163, 0.646, 12.856], [1.679, 8.245, 11.816], [5.506, 1.014, 15.071], [4.43, 10.307, 11.03], [0.422, 7.996, 5.522], [2.123, 0.703, 10.256], [6.109, 6.318, 11.456], [5.114, 6.44, 10.188], [3.931, 3.467, 7.433], [6.352, 2.299, 7.533], [4.395, 0.877, 6.622], [0.125, 0.099, 5.465], [2.744, 9.601, 5.672], [6.612, 8.729, 18.107], [1.572, 1.056, 11.744], [9.46, 7.758, 6.252], [8.453, 9.688, 12.825], [7.792, 2.586, 6.879], [8.871, 6.288, 6.032], [7.311, 4.45, 12.805], [4.649, 4.996, 16.562], [7.712, 7.112, 13.362], [8.246, 1.367, 5.889], [4.06, 10.222, 12.618], [8.867, 2.793, 8.09], [1.638, 2.649, 11.903], [2.251, 5.004, 8.964], [7.91, 5.144, 8.414], [0.408, 8.04, 10.828], [3.472, 9.816, 8.444], [0.01, 9.336, 9.94], [1.218, 4.021, 20.2], [4.717, 0.196, 16.248], [0.819, 9.285, 24.576], [2.408, 5.374, 16.122], [4.792, 0.613, 18.843], [6.535, 3.991, 19.85], [5.164, 6.246, 20.631], [6.062, 5.787, 24.578], [2.548, 9.476, 20.781], [6.503, 2.918, 17.503], [1.134, 7.535, 22.759], [8.877, 9.29, 24.526], [8.873, 5.794, 24.533], [7.969, 3.412, 15.198], [-0.409, 2.591, 20.046], [4.914, 0.537, 24.147], [3.664, 4.044, 22.566], [7.506, 5.79, 23.056], [4.842, 8.604, 19.709], [3.345, 7.34, 20.243], [3.664, 0.537, 22.56], [6.39, 4.039, 22.763], [8.924, 6.378, 17.18], [6.389, 0.538, 22.762], [2.63, 5.43, 20.923], [3.62, 5.797, 24.524], [7.845, 6.095, 20.922], [8.797, 8.569, 16.507], [4.918, 4.039, 24.15], [3.41, 0.829, 20.301], [6.388, 7.539, 22.765], [4.683, 4.278, 20.671], [1.137, 0.537, 22.758], [8.916, 0.539, 22.572], [8.876, 2.288, 24.527], [6.063, 9.289, 24.578], [1.134, 4.041, 22.753], [2.252, 9.286, 23.042], [3.621, 9.29, 24.515], [9.208, 0.693, 20.39], [1.145, 9.208, 19.048], [-0.329, 0.537, 24.153], [8.915, 4.041, 22.573], [4.914, 7.538, 24.151], [7.74, 0.424, 18.928], [-0.328, 4.038, 24.154], [1.002, -0.071, 16.13], [-0.331, 7.536, 24.157], [8.988, 4.984, 18.556], [0.818, 5.784, 24.577], [7.512, 9.15, 20.991], [0.819, 2.291, 24.57], [3.448, 6.534, 18.462], [2.281, 2.4, 20.951], [6.281, 1.934, 19.282], [2.254, 5.789, 23.045], [7.504, 9.289, 23.054], [3.621, 2.29, 24.514], [8.525, 4.195, 20.28], [6.063, 2.288, 24.574], [9.973, 10.287, 18.413], [1.16, 2.838, 16.309], [7.506, 2.288, 23.053], [9.8, 7.326, 20.721], [2.253, 2.29, 23.04], [4.938, 2.168, 20.812], [7.737, 2.099, 20.878], [8.916, 7.536, 22.572], [1.2, 7.432, 19.958], [3.911, 6.509, 15.1], [6.603, 7.708, 20.03], [3.663, 7.537, 22.562], [2.202, 7.921, 15.236], [2.931, 9.156, 18.084], [8.675, 7.751, 19.013], [5.311, 2.619, 15.094], [8.318, 9.375, 17.985], [7.078, 0.662, 15.423], [-0.18, 5.344, 20.799], [4.701, 9.289, 17.553], [10.044, 8.144, 14.221], [0.985, 4.479, 15.631], [5.614, 5.788, 14.179], [9.611, 1.071, 14.372], [3.089, 6.336, 13.293], [0.596, 1.328, 17.255], [9.272, 1.737, 16.989], [0.623, 8.548, 15.733], [10.163, 5.54, 15.895], [7.258, 5.677, 16.518], [8.42, 1.774, 15.444], [0.532, 7.875, 17.467], [6.298, 4.046, 16.085], [3.93, 3.782, 18.921], [-0.258, 9.413, 20.708], [1.534, 4.448, 18.352], [3.197, 4.962, 17.779], [1.708, 0.896, 18.804]]}, "run_times": ["melt and quench of 2 cells with the learned potential PET-MAD, 64 runs (170 atoms): 2,487 to 5,472 s each on 4 vCPUs (AMD EPYC, Intel Xeon).", "r²SCAN relaxation, 128 runs (170 atoms): 121 to 1,749 s each on 16 vCPUs (AMD EPYC, Intel Xeon).", "HSE06 single point, 4 runs (170 atoms): 461 to 986 s each on 16 vCPUs (AMD EPYC, Intel Xeon)."]}